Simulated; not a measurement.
{"series": "On fluorinated wurtzite ZnO(10-10), with 11.9 F per nm², a compound of Si hands one Cl to one Zn atom, and leaves with one of the surface's halogen atoms", "what_changes": "the ligands that stay", "about": "These values are gathered from the members' own records, and the series may have further members that aren't given here. A pair of members is compared in the methods that have both. The methods disagree on it if two put it in opposite orders, each by more than any stated margin, and it's otherwise too close to tell if one is within that margin. Signs are counted likewise. A percentage is null where the mean size is within the margin. Agreement between methods doesn't show that they're right.", "quantities": [{"quantity": "the barrier from the lowest earlier minimum on the surface to the saddle, in eV", "methods_and_checks": ["A model of a step in thermal atomic layer etching. Materials and reagents are varied systematically, so this pair needn't be a known or workable etch. A star marks what is bound to the surface. Each gas is the one written molecule, though some would condense or form dimers, as those of Al and Ga do strongly. Plane-wave PAW DFT on slabs in the DFT code, with no zero-point terms. A learned potential proposed the structures, r²SCAN+rVV10 converged them, and any other method is a single point on those. This sort missed our check against the temperatures at which chlorosilanes begin to exchange Cl for F on fluoride powders, which tests only an order. Over 14 cases, the path's highest point over the free reagent in r²SCAN+rVV10 put 16 of 22 like pairs (73%) in the measured order, where the mark was 75% and chance gives 50%. No other reagent or sort of surface was tested. Si(CH₃)₄, which doesn't react, lay above SiCl₄ on 5 of the 5 fluorides that have both values, where the mark was 5 of 6. No single step's measured barrier was found. RPBE has no dispersion term, so can put a state that dispersion binds, as it does a large adsorbed molecule, far too high. The methods' agreement is therefore also counted without it. A search with twice the effort and another seed led DFT to a highest saddle or a product over 0.1 eV lower in 8 of 28 repeated cases (by up to 1.19 eV), and to another sort of outcome in 3. On bare oxides alone, it found a lower one in 4 of 7. "], "members": [{"member": "SiCl(CH₃)₃", "note": "F* + SiCl(CH₃)₃ → Cl* + SiF(CH₃)₃. Si goes to a bridging F of the same Zn atom. It's on the prepared surface, which can rebuild to a lower form.", "r²SCAN+rVV10": 0.65, "HSE06-D3(BJ)": 0.71, "rev-vdW-DF2": 0.65, "RPBE": 0.75, "ωB97M-V": 0.65}, {"member": "SiCl₂(CH₃)₂", "note": "F* + SiCl₂(CH₃)₂ → Cl* + SiFCl(CH₃)₂. Si goes to a bridging F of the same Zn atom. The path starts after a move of one of the surface's F, whose barrier is unknown. It's on the prepared surface, which can rebuild to a lower form. Its own record lists a doubt.", "r²SCAN+rVV10": 0.6, "HSE06-D3(BJ)": 0.63, "rev-vdW-DF2": 0.55, "RPBE": 0.64, "ωB97M-V": 0.61}, {"member": "SiCl₃(CH₃)", "note": "F* + SiCl₃(CH₃) → Cl* + SiFCl₂(CH₃). Si goes to a bridging F of the same Zn atom. It's on the prepared surface, which can rebuild to a lower form.", "r²SCAN+rVV10": 0.54, "HSE06-D3(BJ)": 0.61, "rev-vdW-DF2": 0.6, "RPBE": 0.82, "ωB97M-V": 0.58}, {"member": "SiCl₄", "note": "F* + SiCl₄ → Cl* + SiFCl₃. Si goes to a bridging F of the same Zn atom. It's on the prepared surface, which can rebuild to a lower form.", "r²SCAN+rVV10": 0.56, "HSE06-D3(BJ)": 0.61, "rev-vdW-DF2": 0.6, "RPBE": 0.84, "ωB97M-V": 0.6}, {"member": "SiFCl₃", "note": "F* + SiFCl₃ → Cl* + SiF₂Cl₂. Si goes to a bridging F of the same Zn atom. The Si–F bond forms before the path's start. A rough scan in DFT found no higher saddle on the way into that adduct. It's on the prepared surface, which can rebuild to a lower form.", "r²SCAN+rVV10": 0.46, "HSE06-D3(BJ)": 0.5, "rev-vdW-DF2": 0.51, "RPBE": 0.78, "ωB97M-V": 0.44}, {"member": "SiF₂Cl₂", "note": "F* + SiF₂Cl₂ → Cl* + SiF₃Cl. Si goes to a bridging F of the same Zn atom. It's on the prepared surface, which can rebuild to a lower form.", "r²SCAN+rVV10": 0.39, "HSE06-D3(BJ)": 0.43, "rev-vdW-DF2": 0.46, "RPBE": 0.71, "ωB97M-V": 0.42}, {"member": "SiF₃Cl", "note": "F* + SiF₃Cl → Cl* + SiF₄. Si goes to a bridging F that isn't bonded to that Zn atom. The Si–F bond is already made at the path's start, so its saddle is only a later part's, and an earlier one may lie higher. The path starts after a move of one of the surface's F, whose barrier is unknown. It's on the prepared surface, which can rebuild to a lower form. Its own record lists a doubt.", "r²SCAN+rVV10": 0.67, "HSE06-D3(BJ)": 0.58, "rev-vdW-DF2": 0.46, "RPBE": 0.19, "ωB97M-V": 0.65}, {"member": "SiHCl(CH₃)₂", "note": "F* + SiHCl(CH₃)₂ → Cl* + SiHF(CH₃)₂. Si goes to a bridging F of the same Zn atom. In r²SCAN+rVV10 another proposed path, which wasn't followed, has a saddle 0.2 eV lower. It's on the prepared surface, which can rebuild to a lower form. Its own record lists a doubt. ", "r²SCAN+rVV10": 0.52, "HSE06-D3(BJ)": 0.55, "rev-vdW-DF2": 0.52, "RPBE": 0.6, "ωB97M-V": 0.53}, {"member": "SiHCl₃", "note": "F* + SiHCl₃ → Cl* + SiHFCl₂. Si goes to a bridging F that isn't bonded to that Zn atom. The Si–F bond is already made at the path's start, so its saddle is only a later part's, and an earlier one may lie higher. The path starts after a move of one of the surface's F, whose barrier is unknown. Once the gas had left, the ligand moved to another atom. It's on the prepared surface, which can rebuild to a lower form. Only a part of the step has a saddle."}, {"member": "SiH₂Cl₂", "note": "F* + SiH₂Cl₂ → Cl* + SiH₂FCl. Si goes to a bridging F of the same Zn atom. It's on the prepared surface, which can rebuild to a lower form.", "r²SCAN+rVV10": 0.43, "HSE06-D3(BJ)": 0.49, "rev-vdW-DF2": 0.49, "RPBE": 0.63, "ωB97M-V": 0.48}], "agreement": {"margin": 0.03, "all methods but RPBE": {"on_each_member's_sign": {"agree": 9, "disagree": 0}, "on_each_pair's_order": {"agree": 18, "disagree": 7, "too_close_to_tell": 11}}, "all methods": {"on_each_member's_sign": {"agree": 9, "disagree": 0}, "on_each_pair's_order": {"agree": 11, "disagree": 17, "too_close_to_tell": 8}}, "HSE06-D3(BJ) against r²SCAN+rVV10": {"on_each_member's_sign": {"agree": 9, "disagree": 0}, "on_each_pair's_order": {"agree": 26, "disagree": 1, "too_close_to_tell": 9}, "mean_difference": 0.0322, "mean_absolute_difference_as_percent_of_the_mean_size": 9.8, "mean_absolute_difference_in_changes_between_members_as_percent_of_their_mean_size": 38.1}, "rev-vdW-DF2 against r²SCAN+rVV10": {"on_each_member's_sign": {"agree": 9, "disagree": 0}, "on_each_pair's_order": {"agree": 19, "disagree": 7, "too_close_to_tell": 10}, "mean_difference": 0.00222, "mean_absolute_difference_as_percent_of_the_mean_size": 11.2, "mean_absolute_difference_in_changes_between_members_as_percent_of_their_mean_size": 77.1}, "ωB97M-V against r²SCAN+rVV10": {"on_each_member's_sign": {"agree": 9, "disagree": 0}, "on_each_pair's_order": {"agree": 29, "disagree": 0, "too_close_to_tell": 7}, "mean_difference": 0.0156, "mean_absolute_difference_as_percent_of_the_mean_size": 4.6, "mean_absolute_difference_in_changes_between_members_as_percent_of_their_mean_size": 26.7}, "RPBE against r²SCAN+rVV10": {"on_each_member's_sign": {"agree": 9, "disagree": 0}, "on_each_pair's_order": {"agree": 13, "disagree": 16, "too_close_to_tell": 7}, "mean_difference": 0.127, "mean_absolute_difference_as_percent_of_the_mean_size": 43.6, "mean_absolute_difference_in_changes_between_members_as_percent_of_their_mean_size": 220.0}}}, {"quantity": "the largest rise on the whole way from the reactants to the products, any desorption included, in eV", "methods_and_checks": ["A model of a step in thermal atomic layer etching. Materials and reagents are varied systematically, so this pair needn't be a known or workable etch. A star marks what is bound to the surface. Each gas is the one written molecule, though some would condense or form dimers, as those of Al and Ga do strongly. Plane-wave PAW DFT on slabs in the DFT code, with no zero-point terms. A learned potential proposed the structures, r²SCAN+rVV10 converged them, and any other method is a single point on those. This sort missed our check against the temperatures at which chlorosilanes begin to exchange Cl for F on fluoride powders, which tests only an order. Over 14 cases, the path's highest point over the free reagent in r²SCAN+rVV10 put 16 of 22 like pairs (73%) in the measured order, where the mark was 75% and chance gives 50%. No other reagent or sort of surface was tested. Si(CH₃)₄, which doesn't react, lay above SiCl₄ on 5 of the 5 fluorides that have both values, where the mark was 5 of 6. No single step's measured barrier was found. RPBE has no dispersion term, so can put a state that dispersion binds, as it does a large adsorbed molecule, far too high. The methods' agreement is therefore also counted without it. A search with twice the effort and another seed led DFT to a highest saddle or a product over 0.1 eV lower in 8 of 28 repeated cases (by up to 1.19 eV), and to another sort of outcome in 3. On bare oxides alone, it found a lower one in 4 of 7. "], "members": [{"member": "SiCl(CH₃)₃", "note": "F* + SiCl(CH₃)₃ → Cl* + SiF(CH₃)₃. Si goes to a bridging F of the same Zn atom. It's on the prepared surface, which can rebuild to a lower form. In r²SCAN+rVV10 it is the leaving molecule's desorption (with any later settling of the surface), after the exchange, from the most strongly bound state that a separate search found, into which no path was calculated. Along the path alone it's 0.65 eV.", "r²SCAN+rVV10": 0.88, "HSE06-D3(BJ)": 0.81, "rev-vdW-DF2": 0.65, "RPBE": 1.24, "ωB97M-V": 0.86}, {"member": "SiCl₂(CH₃)₂", "note": "F* + SiCl₂(CH₃)₂ → Cl* + SiFCl(CH₃)₂. Si goes to a bridging F of the same Zn atom. The path starts after a move of one of the surface's F, whose barrier is unknown. It's on the prepared surface, which can rebuild to a lower form. In r²SCAN+rVV10 it is the leaving molecule's desorption (with any later settling of the surface), after the exchange, from the most strongly bound state that a separate search found, into which no path was calculated. Along the path alone it's 0.60 eV. Its own record lists a doubt.", "r²SCAN+rVV10": 0.73, "HSE06-D3(BJ)": 0.66, "rev-vdW-DF2": 0.55, "RPBE": 1.1, "ωB97M-V": 0.69}, {"member": "SiCl₃(CH₃)", "note": "F* + SiCl₃(CH₃) → Cl* + SiFCl₂(CH₃). Si goes to a bridging F of the same Zn atom. It's on the prepared surface, which can rebuild to a lower form. In r²SCAN+rVV10 it is the leaving molecule's desorption (with any later settling of the surface), after the exchange, from the most strongly bound state that a separate search found, into which no path was calculated. Along the path alone it's 0.54 eV.", "r²SCAN+rVV10": 0.67, "HSE06-D3(BJ)": 0.64, "rev-vdW-DF2": 0.6, "RPBE": 1.23, "ωB97M-V": 0.65}, {"member": "SiCl₄", "note": "F* + SiCl₄ → Cl* + SiFCl₃. Si goes to a bridging F of the same Zn atom. It's on the prepared surface, which can rebuild to a lower form.", "r²SCAN+rVV10": 0.56, "HSE06-D3(BJ)": 0.61, "rev-vdW-DF2": 0.6, "RPBE": 1.24, "ωB97M-V": 0.6}, {"member": "SiFCl₃", "note": "F* + SiFCl₃ → Cl* + SiF₂Cl₂. Si goes to a bridging F of the same Zn atom. The Si–F bond forms before the path's start. A rough scan in DFT found no higher saddle on the way into that adduct. It's on the prepared surface, which can rebuild to a lower form.", "r²SCAN+rVV10": 0.53, "HSE06-D3(BJ)": 0.5, "rev-vdW-DF2": 0.51, "RPBE": 1.12, "ωB97M-V": 0.5}, {"member": "SiF₂Cl₂", "note": "No reliable value was found."}, {"member": "SiF₃Cl", "note": "F* + SiF₃Cl → Cl* + SiF₄. Si goes to a bridging F that isn't bonded to that Zn atom. The Si–F bond is already made at the path's start, so its saddle is only a later part's, and an earlier one may lie higher. The path starts after a move of one of the surface's F, whose barrier is unknown. It's on the prepared surface, which can rebuild to a lower form. Its path ends far above the lowest product."}, {"member": "SiHCl(CH₃)₂", "note": "F* + SiHCl(CH₃)₂ → Cl* + SiHF(CH₃)₂. Si goes to a bridging F of the same Zn atom. In r²SCAN+rVV10 another proposed path, which wasn't followed, has a saddle 0.2 eV lower. It's on the prepared surface, which can rebuild to a lower form. In r²SCAN+rVV10 it is the leaving molecule's desorption (with any later settling of the surface), after the exchange, from the most strongly bound state that a separate search found, into which no path was calculated. Along the path alone it's 0.52 eV. Its own record lists a doubt. ", "r²SCAN+rVV10": 0.73, "HSE06-D3(BJ)": 0.67, "rev-vdW-DF2": 0.52, "RPBE": 1.09, "ωB97M-V": 0.71}, {"member": "SiHCl₃", "note": "F* + SiHCl₃ → Cl* + SiHFCl₂. Si goes to a bridging F that isn't bonded to that Zn atom. The Si–F bond is already made at the path's start, so its saddle is only a later part's, and an earlier one may lie higher. The path starts after a move of one of the surface's F, whose barrier is unknown. Once the gas had left, the ligand moved to another atom. A rearrangement probably hides the desorption's cost, so it may be far too low. Only a part of the step has a saddle, so this path may rise further. It's on the prepared surface, which can rebuild to a lower form. In r²SCAN+rVV10 it is the leaving molecule's desorption (with any later settling of the surface), after the exchange, from the most strongly bound state that a separate search found, into which no path was calculated. Along the path alone it's 0.35 eV. Its own record lists a doubt.", "r²SCAN+rVV10": 0.58, "HSE06-D3(BJ)": 0.57, "rev-vdW-DF2": 0.68, "RPBE": 1.91, "ωB97M-V": 0.55}, {"member": "SiH₂Cl₂", "note": "F* + SiH₂Cl₂ → Cl* + SiH₂FCl. Si goes to a bridging F of the same Zn atom. It's on the prepared surface, which can rebuild to a lower form.", "r²SCAN+rVV10": 0.63, "HSE06-D3(BJ)": 0.55, "rev-vdW-DF2": 0.49, "RPBE": 1.01, "ωB97M-V": 0.61}], "agreement": {"margin": 0.03, "all methods but RPBE": {"on_each_member's_sign": {"agree": 8, "disagree": 0}, "on_each_pair's_order": {"agree": 11, "disagree": 10, "too_close_to_tell": 7}}, "all methods": {"on_each_member's_sign": {"agree": 8, "disagree": 0}, "on_each_pair's_order": {"agree": 8, "disagree": 12, "too_close_to_tell": 8}}, "HSE06-D3(BJ) against r²SCAN+rVV10": {"on_each_member's_sign": {"agree": 8, "disagree": 0}, "on_each_pair's_order": {"agree": 20, "disagree": 1, "too_close_to_tell": 7}, "mean_difference": -0.0375, "mean_absolute_difference_as_percent_of_the_mean_size": 7.5, "mean_absolute_difference_in_changes_between_members_as_percent_of_their_mean_size": 35.9}, "rev-vdW-DF2 against r²SCAN+rVV10": {"on_each_member's_sign": {"agree": 8, "disagree": 0}, "on_each_pair's_order": {"agree": 11, "disagree": 9, "too_close_to_tell": 8}, "mean_difference": -0.0887, "mean_absolute_difference_as_percent_of_the_mean_size": 18.6, "mean_absolute_difference_in_changes_between_members_as_percent_of_their_mean_size": 108.4}, "ωB97M-V against r²SCAN+rVV10": {"on_each_member's_sign": {"agree": 8, "disagree": 0}, "on_each_pair's_order": {"agree": 24, "disagree": 0, "too_close_to_tell": 4}, "mean_difference": -0.0175, "mean_absolute_difference_as_percent_of_the_mean_size": 4.1, "mean_absolute_difference_in_changes_between_members_as_percent_of_their_mean_size": 16.9}, "RPBE against r²SCAN+rVV10": {"on_each_member's_sign": {"agree": 8, "disagree": 0}, "on_each_pair's_order": {"agree": 9, "disagree": 11, "too_close_to_tell": 8}, "mean_difference": 0.579, "mean_absolute_difference_as_percent_of_the_mean_size": 87.2, "mean_absolute_difference_in_changes_between_members_as_percent_of_their_mean_size": 243.5}}}, {"quantity": "the saddle's energy from the gas, in eV", "methods_and_checks": ["A model of a step in thermal atomic layer etching. Materials and reagents are varied systematically, so this pair needn't be a known or workable etch. A star marks what is bound to the surface. Each gas is the one written molecule, though some would condense or form dimers, as those of Al and Ga do strongly. Plane-wave PAW DFT on slabs in the DFT code, with no zero-point terms. A learned potential proposed the structures, r²SCAN+rVV10 converged them, and any other method is a single point on those. This sort missed our check against the temperatures at which chlorosilanes begin to exchange Cl for F on fluoride powders, which tests only an order. Over 14 cases, the path's highest point over the free reagent in r²SCAN+rVV10 put 16 of 22 like pairs (73%) in the measured order, where the mark was 75% and chance gives 50%. No other reagent or sort of surface was tested. Si(CH₃)₄, which doesn't react, lay above SiCl₄ on 5 of the 5 fluorides that have both values, where the mark was 5 of 6. No single step's measured barrier was found. RPBE has no dispersion term, so can put a state that dispersion binds, as it does a large adsorbed molecule, far too high. The methods' agreement is therefore also counted without it. A search with twice the effort and another seed led DFT to a highest saddle or a product over 0.1 eV lower in 8 of 28 repeated cases (by up to 1.19 eV), and to another sort of outcome in 3. On bare oxides alone, it found a lower one in 4 of 7. "], "members": [{"member": "SiCl(CH₃)₃", "note": "F* + SiCl(CH₃)₃ → Cl* + SiF(CH₃)₃. Si goes to a bridging F of the same Zn atom. It's on the prepared surface, which can rebuild to a lower form.", "r²SCAN+rVV10": -0.06, "HSE06-D3(BJ)": 0.05, "rev-vdW-DF2": 0.15, "RPBE": 1.24, "ωB97M-V": -0.04}, {"member": "SiCl₂(CH₃)₂", "note": "F* + SiCl₂(CH₃)₂ → Cl* + SiFCl(CH₃)₂. Si goes to a bridging F of the same Zn atom. The path starts after a move of one of the surface's F, whose barrier is unknown. It's on the prepared surface, which can rebuild to a lower form. Its own record lists a doubt.", "r²SCAN+rVV10": -0.08, "HSE06-D3(BJ)": -0.03, "rev-vdW-DF2": 0.07, "RPBE": 1.1, "ωB97M-V": -0.06}, {"member": "SiCl₃(CH₃)", "note": "F* + SiCl₃(CH₃) → Cl* + SiFCl₂(CH₃). Si goes to a bridging F of the same Zn atom. It's on the prepared surface, which can rebuild to a lower form.", "r²SCAN+rVV10": -0.07, "HSE06-D3(BJ)": 0.0, "rev-vdW-DF2": 0.17, "RPBE": 1.23, "ωB97M-V": -0.02}, {"member": "SiCl₄", "note": "F* + SiCl₄ → Cl* + SiFCl₃. Si goes to a bridging F of the same Zn atom. It's on the prepared surface, which can rebuild to a lower form.", "r²SCAN+rVV10": 0.02, "HSE06-D3(BJ)": 0.05, "rev-vdW-DF2": 0.23, "RPBE": 1.24, "ωB97M-V": 0.06}, {"member": "SiFCl₃", "note": "F* + SiFCl₃ → Cl* + SiF₂Cl₂. Si goes to a bridging F of the same Zn atom. The Si–F bond forms before the path's start. A rough scan in DFT found no higher saddle on the way into that adduct. It's on the prepared surface, which can rebuild to a lower form.", "r²SCAN+rVV10": -0.09, "HSE06-D3(BJ)": -0.05, "rev-vdW-DF2": 0.13, "RPBE": 1.12, "ωB97M-V": -0.08}, {"member": "SiF₂Cl₂", "note": "F* + SiF₂Cl₂ → Cl* + SiF₃Cl. Si goes to a bridging F of the same Zn atom. It's on the prepared surface, which can rebuild to a lower form.", "r²SCAN+rVV10": -0.11, "HSE06-D3(BJ)": -0.04, "rev-vdW-DF2": 0.14, "RPBE": 1.05, "ωB97M-V": -0.05}, {"member": "SiF₃Cl", "note": "F* + SiF₃Cl → Cl* + SiF₄. Si goes to a bridging F that isn't bonded to that Zn atom. The Si–F bond is already made at the path's start, so its saddle is only a later part's, and an earlier one may lie higher. The path starts after a move of one of the surface's F, whose barrier is unknown. It's on the prepared surface, which can rebuild to a lower form. Its own record lists a doubt. Its saddle is very loose, or another motion's.", "r²SCAN+rVV10": -0.53, "HSE06-D3(BJ)": -0.14, "rev-vdW-DF2": 0.2, "RPBE": 1.85, "ωB97M-V": -0.37}, {"member": "SiHCl(CH₃)₂", "note": "F* + SiHCl(CH₃)₂ → Cl* + SiHF(CH₃)₂. Si goes to a bridging F of the same Zn atom. In r²SCAN+rVV10 another proposed path, which wasn't followed, has a saddle 0.2 eV lower. It's on the prepared surface, which can rebuild to a lower form. Its own record lists a doubt. ", "r²SCAN+rVV10": -0.11, "HSE06-D3(BJ)": -0.03, "rev-vdW-DF2": 0.09, "RPBE": 1.09, "ωB97M-V": -0.08}, {"member": "SiHCl₃", "note": "F* + SiHCl₃ → Cl* + SiHFCl₂. Si goes to a bridging F that isn't bonded to that Zn atom. The Si–F bond is already made at the path's start, so its saddle is only a later part's, and an earlier one may lie higher. The path starts after a move of one of the surface's F, whose barrier is unknown. Once the gas had left, the ligand moved to another atom. It's on the prepared surface, which can rebuild to a lower form. Only a part of the step has a saddle."}, {"member": "SiH₂Cl₂", "note": "F* + SiH₂Cl₂ → Cl* + SiH₂FCl. Si goes to a bridging F of the same Zn atom. It's on the prepared surface, which can rebuild to a lower form.", "r²SCAN+rVV10": -0.12, "HSE06-D3(BJ)": -0.05, "rev-vdW-DF2": 0.1, "RPBE": 1.01, "ωB97M-V": -0.06}], "agreement": {"margin": 0.03, "all methods but RPBE": {"on_each_member's_sign": {"agree": 0, "disagree": 8, "too_close_to_tell": 1}, "on_each_pair's_order": {"agree": 8, "disagree": 6, "too_close_to_tell": 22}}, "all methods": {"on_each_member's_sign": {"agree": 0, "disagree": 8, "too_close_to_tell": 1}, "on_each_pair's_order": {"agree": 7, "disagree": 10, "too_close_to_tell": 19}}, "HSE06-D3(BJ) against r²SCAN+rVV10": {"on_each_member's_sign": {"agree": 4, "disagree": 1, "too_close_to_tell": 4}, "on_each_pair's_order": {"agree": 19, "disagree": 0, "too_close_to_tell": 17}, "mean_difference": 0.101, "mean_absolute_difference_as_percent_of_the_mean_size": 76.5, "mean_absolute_difference_in_changes_between_members_as_percent_of_their_mean_size": 68.7}, "rev-vdW-DF2 against r²SCAN+rVV10": {"on_each_member's_sign": {"agree": 0, "disagree": 8, "too_close_to_tell": 1}, "on_each_pair's_order": {"agree": 11, "disagree": 6, "too_close_to_tell": 19}, "mean_difference": 0.27, "mean_absolute_difference_as_percent_of_the_mean_size": 204.2, "mean_absolute_difference_in_changes_between_members_as_percent_of_their_mean_size": 102.0}, "ωB97M-V against r²SCAN+rVV10": {"on_each_member's_sign": {"agree": 7, "disagree": 0, "too_close_to_tell": 2}, "on_each_pair's_order": {"agree": 18, "disagree": 0, "too_close_to_tell": 18}, "mean_difference": 0.05, "mean_absolute_difference_as_percent_of_the_mean_size": 37.8, "mean_absolute_difference_in_changes_between_members_as_percent_of_their_mean_size": 32.9}, "RPBE against r²SCAN+rVV10": {"on_each_member's_sign": {"agree": 0, "disagree": 8, "too_close_to_tell": 1}, "on_each_pair's_order": {"agree": 12, "disagree": 8, "too_close_to_tell": 16}, "mean_difference": 1.34, "mean_absolute_difference_as_percent_of_the_mean_size": 1015.1, "mean_absolute_difference_in_changes_between_members_as_percent_of_their_mean_size": 228.1}}}, {"quantity": "the adsorption energy, in eV", "methods_and_checks": ["A model of a step in thermal atomic layer etching. Materials and reagents are varied systematically, so this pair needn't be a known or workable etch. A star marks what is bound to the surface. Each gas is the one written molecule, though some would condense or form dimers, as those of Al and Ga do strongly. Plane-wave PAW DFT on slabs in the DFT code, with no zero-point terms. A learned potential proposed the structures, r²SCAN+rVV10 converged them, and any other method is a single point on those. This sort missed our check against the temperatures at which chlorosilanes begin to exchange Cl for F on fluoride powders, which tests only an order. Over 14 cases, the path's highest point over the free reagent in r²SCAN+rVV10 put 16 of 22 like pairs (73%) in the measured order, where the mark was 75% and chance gives 50%. No other reagent or sort of surface was tested. Si(CH₃)₄, which doesn't react, lay above SiCl₄ on 5 of the 5 fluorides that have both values, where the mark was 5 of 6. No single step's measured barrier was found. RPBE has no dispersion term, so can put a state that dispersion binds, as it does a large adsorbed molecule, far too high. The methods' agreement is therefore also counted without it. A search with twice the effort and another seed led DFT to a highest saddle or a product over 0.1 eV lower in 8 of 28 repeated cases (by up to 1.19 eV), and to another sort of outcome in 3. On bare oxides alone, it found a lower one in 4 of 7. "], "members": [{"member": "SiCl(CH₃)₃", "note": "F* + SiCl(CH₃)₃ → Cl* + SiF(CH₃)₃. It's on the prepared surface, which can rebuild to a lower form.", "r²SCAN+rVV10": -0.71, "HSE06-D3(BJ)": -0.66, "rev-vdW-DF2": -0.5, "RPBE": 0.49, "ωB97M-V": -0.69}, {"member": "SiCl₂(CH₃)₂", "note": "F* + SiCl₂(CH₃)₂ → Cl* + SiFCl(CH₃)₂. It's on the prepared surface, which can rebuild to a lower form. Its own record lists a doubt.", "r²SCAN+rVV10": -0.68, "HSE06-D3(BJ)": -0.66, "rev-vdW-DF2": -0.48, "RPBE": 0.46, "ωB97M-V": -0.67}, {"member": "SiCl₃(CH₃)", "note": "F* + SiCl₃(CH₃) → Cl* + SiFCl₂(CH₃). It's on the prepared surface, which can rebuild to a lower form.", "r²SCAN+rVV10": -0.61, "HSE06-D3(BJ)": -0.61, "rev-vdW-DF2": -0.43, "RPBE": 0.41, "ωB97M-V": -0.6}, {"member": "SiCl₄", "note": "F* + SiCl₄ → Cl* + SiFCl₃. It's on the prepared surface, which can rebuild to a lower form.", "r²SCAN+rVV10": -0.54, "HSE06-D3(BJ)": -0.56, "rev-vdW-DF2": -0.38, "RPBE": 0.41, "ωB97M-V": -0.53}, {"member": "SiFCl₃", "note": "F* + SiFCl₃ → Cl* + SiF₂Cl₂. It's on the prepared surface, which can rebuild to a lower form.", "r²SCAN+rVV10": -0.55, "HSE06-D3(BJ)": -0.55, "rev-vdW-DF2": -0.38, "RPBE": 0.34, "ωB97M-V": -0.52}, {"member": "SiF₂Cl₂", "note": "F* + SiF₂Cl₂ → Cl* + SiF₃Cl. It's on the prepared surface, which can rebuild to a lower form.", "r²SCAN+rVV10": -0.49, "HSE06-D3(BJ)": -0.47, "rev-vdW-DF2": -0.32, "RPBE": 0.33, "ωB97M-V": -0.47}, {"member": "SiF₃Cl", "note": "F* + SiF₃Cl → Cl* + SiF₄. The gas is bound as an adduct, by its Si to the surface's O. It's on the prepared surface, which can rebuild to a lower form. Its own record lists a doubt.", "r²SCAN+rVV10": -0.58, "HSE06-D3(BJ)": -0.22, "rev-vdW-DF2": 0.1, "RPBE": 1.69, "ωB97M-V": -0.43}, {"member": "SiHCl(CH₃)₂", "note": "F* + SiHCl(CH₃)₂ → Cl* + SiHF(CH₃)₂. It's on the prepared surface, which can rebuild to a lower form. Its own record lists a doubt.", "r²SCAN+rVV10": -0.63, "HSE06-D3(BJ)": -0.58, "rev-vdW-DF2": -0.43, "RPBE": 0.5, "ωB97M-V": -0.61}, {"member": "SiHCl₃", "note": "F* + SiHCl₃ → Cl* + SiHFCl₂. Once the gas had left, the ligand moved to another atom. It's on the prepared surface, which can rebuild to a lower form. Its own record lists a doubt.", "r²SCAN+rVV10": -0.54, "HSE06-D3(BJ)": -0.55, "rev-vdW-DF2": -0.39, "RPBE": 0.38, "ωB97M-V": -0.54}, {"member": "SiH₂Cl₂", "note": "F* + SiH₂Cl₂ → Cl* + SiH₂FCl. It's on the prepared surface, which can rebuild to a lower form.", "r²SCAN+rVV10": -0.55, "HSE06-D3(BJ)": -0.54, "rev-vdW-DF2": -0.39, "RPBE": 0.38, "ωB97M-V": -0.54}], "agreement": {"margin": 0.03, "all methods but RPBE": {"on_each_member's_sign": {"agree": 9, "disagree": 1}, "on_each_pair's_order": {"agree": 28, "disagree": 3, "too_close_to_tell": 14}}, "all methods": {"on_each_member's_sign": {"agree": 0, "disagree": 10}, "on_each_pair's_order": {"agree": 4, "disagree": 25, "too_close_to_tell": 16}}, "HSE06-D3(BJ) against r²SCAN+rVV10": {"on_each_member's_sign": {"agree": 10, "disagree": 0}, "on_each_pair's_order": {"agree": 28, "disagree": 3, "too_close_to_tell": 14}, "mean_difference": 0.048, "mean_absolute_difference_as_percent_of_the_mean_size": 9.2, "mean_absolute_difference_in_changes_between_members_as_percent_of_their_mean_size": 114.9}, "rev-vdW-DF2 against r²SCAN+rVV10": {"on_each_member's_sign": {"agree": 9, "disagree": 1}, "on_each_pair's_order": {"agree": 31, "disagree": 3, "too_close_to_tell": 11}, "mean_difference": 0.228, "mean_absolute_difference_as_percent_of_the_mean_size": 38.8, "mean_absolute_difference_in_changes_between_members_as_percent_of_their_mean_size": 149.7}, "ωB97M-V against r²SCAN+rVV10": {"on_each_member's_sign": {"agree": 10, "disagree": 0}, "on_each_pair's_order": {"agree": 31, "disagree": 3, "too_close_to_tell": 11}, "mean_difference": 0.028, "mean_absolute_difference_as_percent_of_the_mean_size": 4.8, "mean_absolute_difference_in_changes_between_members_as_percent_of_their_mean_size": 43.6}, "RPBE against r²SCAN+rVV10": {"on_each_member's_sign": {"agree": 0, "disagree": 10}, "on_each_pair's_order": {"agree": 4, "disagree": 25, "too_close_to_tell": 16}, "mean_difference": 1.13, "mean_absolute_difference_as_percent_of_the_mean_size": 191.7, "mean_absolute_difference_in_changes_between_members_as_percent_of_their_mean_size": 469.3}}}, {"quantity": "the reaction energy, in eV", "methods_and_checks": ["A model of a step in thermal atomic layer etching. Materials and reagents are varied systematically, so this pair needn't be a known or workable etch. A star marks what is bound to the surface. Each gas is the one written molecule, though some would condense or form dimers, as those of Al and Ga do strongly. Plane-wave PAW DFT on slabs in the DFT code, with no zero-point terms. A learned potential proposed the structures, r²SCAN+rVV10 converged them, and any other method is a single point on those. This sort missed our check against the temperatures at which chlorosilanes begin to exchange Cl for F on fluoride powders, which tests only an order. Over 14 cases, the path's highest point over the free reagent in r²SCAN+rVV10 put 16 of 22 like pairs (73%) in the measured order, where the mark was 75% and chance gives 50%. No other reagent or sort of surface was tested. Si(CH₃)₄, which doesn't react, lay above SiCl₄ on 5 of the 5 fluorides that have both values, where the mark was 5 of 6. No single step's measured barrier was found. RPBE has no dispersion term, so can put a state that dispersion binds, as it does a large adsorbed molecule, far too high. The methods' agreement is therefore also counted without it. A search with twice the effort and another seed led DFT to a highest saddle or a product over 0.1 eV lower in 8 of 28 repeated cases (by up to 1.19 eV), and to another sort of outcome in 3. On bare oxides alone, it found a lower one in 4 of 7. "], "members": [{"member": "SiCl(CH₃)₃", "note": "F* + SiCl(CH₃)₃ → Cl* + SiF(CH₃)₃. It's on the prepared surface, which can rebuild to a lower form.", "r²SCAN+rVV10": -0.94, "HSE06-D3(BJ)": -0.95, "rev-vdW-DF2": -0.89, "RPBE": -0.77, "ωB97M-V": -0.91}, {"member": "SiCl₂(CH₃)₂", "note": "F* + SiCl₂(CH₃)₂ → Cl* + SiFCl(CH₃)₂. It's on the prepared surface, which can rebuild to a lower form. Its own record lists a doubt.", "r²SCAN+rVV10": -1.01, "HSE06-D3(BJ)": -1.02, "rev-vdW-DF2": -0.95, "RPBE": -0.83, "ωB97M-V": -0.99}, {"member": "SiCl₃(CH₃)", "note": "F* + SiCl₃(CH₃) → Cl* + SiFCl₂(CH₃). It's on the prepared surface, which can rebuild to a lower form.", "r²SCAN+rVV10": -1.06, "HSE06-D3(BJ)": -1.06, "rev-vdW-DF2": -0.99, "RPBE": -0.87, "ωB97M-V": -1.03}, {"member": "SiCl₄", "note": "F* + SiCl₄ → Cl* + SiFCl₃. It's on the prepared surface, which can rebuild to a lower form.", "r²SCAN+rVV10": -1.08, "HSE06-D3(BJ)": -1.08, "rev-vdW-DF2": -1.0, "RPBE": -0.88, "ωB97M-V": -1.05}, {"member": "SiFCl₃", "note": "F* + SiFCl₃ → Cl* + SiF₂Cl₂. It's on the prepared surface, which can rebuild to a lower form.", "r²SCAN+rVV10": -1.09, "HSE06-D3(BJ)": -1.1, "rev-vdW-DF2": -1.02, "RPBE": -0.88, "ωB97M-V": -1.07}, {"member": "SiF₂Cl₂", "note": "F* + SiF₂Cl₂ → Cl* + SiF₃Cl. It's on the prepared surface, which can rebuild to a lower form.", "r²SCAN+rVV10": -1.1, "HSE06-D3(BJ)": -1.12, "rev-vdW-DF2": -1.03, "RPBE": -0.89, "ωB97M-V": -1.07}, {"member": "SiF₃Cl", "note": "F* + SiF₃Cl → Cl* + SiF₄. It's on the prepared surface, which can rebuild to a lower form. The surface after is in the lowest form that was found with the ligand on that atom, and not the path's own. Its own record lists a doubt.", "r²SCAN+rVV10": -1.14, "rev-vdW-DF2": -1.06, "RPBE": -0.84, "HSE06-D3(BJ)": -1.19, "ωB97M-V": -1.12}, {"member": "SiHCl(CH₃)₂", "note": "F* + SiHCl(CH₃)₂ → Cl* + SiHF(CH₃)₂. It's on the prepared surface, which can rebuild to a lower form. Its own record lists a doubt.", "r²SCAN+rVV10": -0.93, "HSE06-D3(BJ)": -0.95, "rev-vdW-DF2": -0.89, "RPBE": -0.75, "ωB97M-V": -0.91}, {"member": "SiHCl₃", "note": "F* + SiHCl₃ → Cl* + SiHFCl₂. Once the gas had left, the ligand moved to another atom. It's on the prepared surface, which can rebuild to a lower form. Its own record lists a doubt.", "r²SCAN+rVV10": -1.09, "HSE06-D3(BJ)": -1.11, "rev-vdW-DF2": -1.01, "RPBE": -0.8, "ωB97M-V": -1.07}, {"member": "SiH₂Cl₂", "note": "F* + SiH₂Cl₂ → Cl* + SiH₂FCl. It's on the prepared surface, which can rebuild to a lower form.", "r²SCAN+rVV10": -0.99, "HSE06-D3(BJ)": -1.01, "rev-vdW-DF2": -0.94, "RPBE": -0.79, "ωB97M-V": -0.98}], "agreement": {"margin": 0.03, "all methods but RPBE": {"on_each_member's_sign": {"agree": 10, "disagree": 0}, "on_each_pair's_order": {"agree": 33, "disagree": 0, "too_close_to_tell": 12}}, "all methods": {"on_each_member's_sign": {"agree": 10, "disagree": 0}, "on_each_pair's_order": {"agree": 24, "disagree": 4, "too_close_to_tell": 17}}, "HSE06-D3(BJ) against r²SCAN+rVV10": {"on_each_member's_sign": {"agree": 10, "disagree": 0}, "on_each_pair's_order": {"agree": 34, "disagree": 0, "too_close_to_tell": 11}, "mean_difference": -0.016, "mean_absolute_difference_as_percent_of_the_mean_size": 1.5, "mean_absolute_difference_in_changes_between_members_as_percent_of_their_mean_size": 18.0}, "rev-vdW-DF2 against r²SCAN+rVV10": {"on_each_member's_sign": {"agree": 10, "disagree": 0}, "on_each_pair's_order": {"agree": 33, "disagree": 0, "too_close_to_tell": 12}, "mean_difference": 0.065, "mean_absolute_difference_as_percent_of_the_mean_size": 6.2, "mean_absolute_difference_in_changes_between_members_as_percent_of_their_mean_size": 19.9}, "ωB97M-V against r²SCAN+rVV10": {"on_each_member's_sign": {"agree": 10, "disagree": 0}, "on_each_pair's_order": {"agree": 34, "disagree": 0, "too_close_to_tell": 11}, "mean_difference": 0.023, "mean_absolute_difference_as_percent_of_the_mean_size": 2.2, "mean_absolute_difference_in_changes_between_members_as_percent_of_their_mean_size": 8.8}, "RPBE against r²SCAN+rVV10": {"on_each_member's_sign": {"agree": 10, "disagree": 0}, "on_each_pair's_order": {"agree": 24, "disagree": 3, "too_close_to_tell": 18}, "mean_difference": 0.213, "mean_absolute_difference_as_percent_of_the_mean_size": 20.4, "mean_absolute_difference_in_changes_between_members_as_percent_of_their_mean_size": 57.0}}}]}